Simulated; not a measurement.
{"series": "Hf0.5Zr0.5O2 with 2n Gd on cation sites and n anion vacancies, in a cell of 32 formula units, stress-free", "what_changes": "the number n", "about": "These values are gathered from the members' own records, and the series may have further members that aren't given here. A pair of members is compared in the methods that have both. The methods disagree on it if two put it in opposite orders, each by more than any stated margin, and it's otherwise too close to tell if one is within that margin. Signs are counted likewise. A percentage is null where the mean size is within the margin. Agreement between methods doesn't show that they're right.", "quantities": [{"quantity": "the monoclinic (P2₁/c) phase's energy over the polar phase's, in meV per formula unit", "methods_and_checks": ["DFT, from structures that the learned potential PET-MAD proposed. Each semilocal functional has its own relaxations, and any other method is a single point on those of r²SCAN+rVV10. The nearest checks against measurements follow, for r²SCAN+rVV10. The tetragonal phase's energy over the monoclinic's at 0 K, against the heats of that change in hot HfO2 and ZrO2: 28% too high on 2 values (mark 30%); the change is 98% off. This missed our marks. Whether the dopants with which one lab found a high remanent polarisation (Y, La, Sr, Ba, Nd, Sm and Er) favour polar over monoclinic HfO2, at 6.25%, more than those with a low one (Al, Ga, In, Mg, Co and Ni): 42 of 42 pairs go the right way. This met our marks. The order within either group wasn't tested. Which way HfO2's phases move with more Y, Sr, Ba, Mg or Ce, against experiment: 5 of 6 go the right way. This met our marks. The wrong one is Mg's."], "members": [{"member": "n = 0 (Hf16Zr16O64)", "r²SCAN+rVV10": -38.9, "r²SCAN": -55.7, "PBEsol": -56.4, "LDA": -44.2, "HSE06": -65.6}, {"member": "n = 1 (Hf15Zr15Gd2O63)", "r²SCAN+rVV10": -24.8, "r²SCAN": -43.0, "PBEsol": -43.5, "LDA": -29.6, "HSE06": -56.0}, {"member": "n = 2 (Hf14Zr14Gd4O62)", "r²SCAN": -26.4, "PBEsol": -26.4, "LDA": -12.6, "HSE06": -36.4}, {"member": "n = 3 (Hf13Zr13Gd6O61)", "note": "The polar phase isn't kept in LDA. Its own record lists a doubt. The cell that is listed as the polar phase is strongly distorted, and lies 33% of the way to the antipolar phase. Of two searches for the stress-free polar phase, before any neutral vacancy was added, the less distorted cell was kept, which lay 33% of the way to another phase or variant. The other, at 38%, was 24 meV per formula unit lower in r²SCAN+rVV10.", "r²SCAN": -20.3, "PBEsol": -20.9, "HSE06": -32.5}]}, {"quantity": "the tetragonal (P4₂/nmc) phase's energy over the polar phase's, in meV per formula unit", "methods_and_checks": ["DFT, from structures that the learned potential PET-MAD proposed. Each semilocal functional has its own relaxations, and any other method is a single point on those of r²SCAN+rVV10. The nearest checks against measurements follow, for r²SCAN+rVV10. The tetragonal phase's energy over the monoclinic's at 0 K, against the heats of that change in hot HfO2 and ZrO2: 28% too high on 2 values (mark 30%); the change is 98% off. This missed our marks. Whether the dopants with which one lab found a high remanent polarisation (Y, La, Sr, Ba, Nd, Sm and Er) favour polar over monoclinic HfO2, at 6.25%, more than those with a low one (Al, Ga, In, Mg, Co and Ni): 42 of 42 pairs go the right way. This met our marks. The order within either group wasn't tested. Which way HfO2's phases move with more Y, Sr, Ba, Mg or Ce, against experiment: 5 of 6 go the right way. This met our marks. The wrong one is Mg's."], "members": [{"member": "n = 0 (Hf16Zr16O64)", "r²SCAN+rVV10": 53.9, "r²SCAN": 56.4, "PBEsol": 50.5, "LDA": 39.2, "HSE06": 54.2}, {"member": "n = 1 (Hf15Zr15Gd2O63)", "note": "Its own record lists a doubt. Of the Hf and Zr that could have eight bonds in the tetragonal cell, fewer keep them in r²SCAN (53%) than in r²SCAN+rVV10 (84%). So that cell has distorted there, and part of the difference between the functionals is one of structure.", "r²SCAN+rVV10": 15.6, "PBEsol": 14.7, "LDA": -0.8, "HSE06": 18.6}, {"member": "n = 2 (Hf14Zr14Gd4O62)", "note": "In r²SCAN+rVV10 the tetragonal cell is nearer to the cubic phase than to the tetragonal one. Its own record lists a doubt. The cell that is listed as tetragonal is so only on average. It has distorted with the cell's own period, and only 62% of the Hf and Zr that could have eight bonds keep them. An undistorted tetragonal phase would lie higher.", "PBEsol": -24.4, "LDA": -40.3, "HSE06": -19.2}, {"member": "n = 3 (Hf13Zr13Gd6O61)", "note": "The polar phase isn't kept in LDA. In r²SCAN+rVV10 the tetragonal cell is nearer to the cubic phase than to the tetragonal one. Its own record lists a doubt. The cell that is listed as the polar phase is strongly distorted, and lies 33% of the way to the antipolar phase. Of two searches for the stress-free polar phase, before any neutral vacancy was added, the less distorted cell was kept, which lay 33% of the way to another phase or variant. The other, at 38%, was 24 meV per formula unit lower in r²SCAN+rVV10. The cell that is listed as tetragonal is so only on average. It has distorted with the cell's own period, and only 55% of the Hf and Zr that could have eight bonds keep them. An undistorted tetragonal phase would lie higher.", "r²SCAN": -74.7, "PBEsol": -76.1, "HSE06": -76.4}]}, {"quantity": "the polar phase's gap, in eV", "methods_and_checks": ["DFT, from structures that the learned potential PET-MAD proposed. Each semilocal functional has its own relaxations, and any other method is a single point on those of r²SCAN+rVV10. The gap counts a defect's level. The nearest checks against measurements follow. The HSE06 gap, against a film of Hf0.5Zr0.5O2: 6% too high on 1 value (mark 10%). This met our marks."], "members": [{"member": "n = 0 (Hf16Zr16O64)", "r²SCAN+rVV10": 4.58, "r²SCAN": 4.58, "PBEsol": 4.03, "LDA": 4.05, "HSE06": 5.72}, {"member": "n = 1 (Hf15Zr15Gd2O63)", "r²SCAN+rVV10": 3.77, "r²SCAN": 3.84, "PBEsol": 3.37, "LDA": 3.33, "HSE06": 4.87}, {"member": "n = 2 (Hf14Zr14Gd4O62)", "r²SCAN+rVV10": 4.14, "r²SCAN": 4.19, "PBEsol": 3.72, "LDA": 3.71, "HSE06": 5.27}, {"member": "n = 3 (Hf13Zr13Gd6O61)", "note": "The polar phase isn't kept in LDA. Its own record lists a doubt. The cell that is listed as the polar phase is strongly distorted, and lies 33% of the way to the antipolar phase. Of two searches for the stress-free polar phase, before any neutral vacancy was added, the less distorted cell was kept, which lay 33% of the way to another phase or variant. The other, at 38%, was 24 meV per formula unit lower in r²SCAN+rVV10.", "r²SCAN+rVV10": 4.22, "r²SCAN": 4.26, "PBEsol": 3.75, "HSE06": 5.3}], "agreement": {"margin": 0.03, "all methods": {"on_each_member's_sign": {"agree": 4, "disagree": 0}, "on_each_pair's_order": {"agree": 5, "disagree": 0, "too_close_to_tell": 1}}, "r²SCAN against r²SCAN+rVV10": {"on_each_member's_sign": {"agree": 4, "disagree": 0}, "on_each_pair's_order": {"agree": 6, "disagree": 0}, "mean_difference": 0.04, "mean_absolute_difference_as_percent_of_the_mean_size": 1.0, "mean_absolute_difference_in_changes_between_members_as_percent_of_their_mean_size": 8.8}, "PBEsol against r²SCAN+rVV10": {"on_each_member's_sign": {"agree": 4, "disagree": 0}, "on_each_pair's_order": {"agree": 5, "disagree": 0, "too_close_to_tell": 1}, "mean_difference": -0.46, "mean_absolute_difference_as_percent_of_the_mean_size": 11.0, "mean_absolute_difference_in_changes_between_members_as_percent_of_their_mean_size": 19.9}, "HSE06 against r²SCAN+rVV10": {"on_each_member's_sign": {"agree": 4, "disagree": 0}, "on_each_pair's_order": {"agree": 5, "disagree": 0, "too_close_to_tell": 1}, "mean_difference": 1.11, "mean_absolute_difference_as_percent_of_the_mean_size": 26.6, "mean_absolute_difference_in_changes_between_members_as_percent_of_their_mean_size": 8.4}, "LDA against r²SCAN+rVV10": {"on_each_member's_sign": {"agree": 3, "disagree": 0}, "on_each_pair's_order": {"agree": 3, "disagree": 0}, "mean_difference": -0.467, "mean_absolute_difference_as_percent_of_the_mean_size": 11.2, "mean_absolute_difference_in_changes_between_members_as_percent_of_their_mean_size": 12.3}}}, {"quantity": "the barrier to uniform reversal by the tetragonal structure, in meV per formula unit", "methods_and_checks": ["DFT, from structures that the learned potential PET-MAD proposed. Each semilocal functional has its own relaxations, and any other method is a single point on those of r²SCAN+rVV10. A barrier is its top over the starting state, so it leaves out the larger climb from any lower structure on the way. Barriers have no measured values. The nearest checks against measurements follow, for r²SCAN+rVV10. The steepest slope of a uniform reversal's energy against its polarisation, on the route where it's least, against the coercive fields along c of (111) HfO2 films with Ce, Y or Zr: 7.7 times as large on 5 values (mark 50%). This missed our marks. Films switch by nuclei and moving walls."], "members": [{"member": "n = 0 (Hf16Zr16O64)", "r²SCAN+rVV10": 62.2, "r²SCAN": 61.1, "PBEsol": 59.2, "LDA": 56.9, "HSE06": 59.4}, {"member": "n = 1 (Hf15Zr15Gd2O63)", "r²SCAN+rVV10": 50.4, "r²SCAN": 50.1, "PBEsol": 47.1, "LDA": 41.2, "HSE06": 48.2}, {"member": "n = 2 (Hf14Zr14Gd4O62)", "note": "No value, as the reversed state relaxed to a structure nearer to the tetragonal phase."}, {"member": "n = 3 (Hf13Zr13Gd6O61)", "note": "No value, as the reversed state relaxed to a structure nearer to the tetragonal phase."}], "agreement": {"margin": 2.0, "all methods": {"on_each_member's_sign": {"agree": 2, "disagree": 0}, "on_each_pair's_order": {"agree": 1, "disagree": 0}}, "r²SCAN against r²SCAN+rVV10": {"on_each_member's_sign": {"agree": 2, "disagree": 0}, "on_each_pair's_order": {"agree": 1, "disagree": 0}, "mean_difference": -0.7, "mean_absolute_difference_as_percent_of_the_mean_size": 1.2, "mean_absolute_difference_in_changes_between_members_as_percent_of_their_mean_size": 6.8}, "PBEsol against r²SCAN+rVV10": {"on_each_member's_sign": {"agree": 2, "disagree": 0}, "on_each_pair's_order": {"agree": 1, "disagree": 0}, "mean_difference": -3.15, "mean_absolute_difference_as_percent_of_the_mean_size": 5.6, "mean_absolute_difference_in_changes_between_members_as_percent_of_their_mean_size": 2.5}, "LDA against r²SCAN+rVV10": {"on_each_member's_sign": {"agree": 2, "disagree": 0}, "on_each_pair's_order": {"agree": 1, "disagree": 0}, "mean_difference": -7.25, "mean_absolute_difference_as_percent_of_the_mean_size": 12.9, "mean_absolute_difference_in_changes_between_members_as_percent_of_their_mean_size": 33.1}, "HSE06 against r²SCAN+rVV10": {"on_each_member's_sign": {"agree": 2, "disagree": 0}, "on_each_pair's_order": {"agree": 1, "disagree": 0}, "mean_difference": -2.5, "mean_absolute_difference_as_percent_of_the_mean_size": 4.4, "mean_absolute_difference_in_changes_between_members_as_percent_of_their_mean_size": 5.1}}}, {"quantity": "the barrier to uniform reversal across the cation planes, in meV per formula unit", "methods_and_checks": ["DFT, from structures that the learned potential PET-MAD proposed. Each semilocal functional has its own relaxations, and any other method is a single point on those of r²SCAN+rVV10. A barrier is its top over the starting state, so it leaves out the larger climb from any lower structure on the way. Barriers have no measured values. The nearest checks against measurements follow, for r²SCAN+rVV10. The steepest slope of a uniform reversal's energy against its polarisation, on the route where it's least, against the coercive fields along c of (111) HfO2 films with Ce, Y or Zr: 7.7 times as large on 5 values (mark 50%). This missed our marks. Films switch by nuclei and moving walls."], "members": [{"member": "n = 0 (Hf16Zr16O64)", "r²SCAN+rVV10": 148.2, "r²SCAN": 161.8, "PBEsol": 152.4, "LDA": 148.3, "HSE06": 181.5}, {"member": "n = 1 (Hf15Zr15Gd2O63)", "r²SCAN+rVV10": 142.4, "r²SCAN": 153.7, "PBEsol": 144.6, "LDA": 142.1, "HSE06": 172.0}, {"member": "n = 2 (Hf14Zr14Gd4O62)", "note": "Its own record lists a doubt. In LDA, the reversed state of the route across the cation planes relaxed to a structure nearer to the tetragonal phase.", "r²SCAN+rVV10": 163.7, "r²SCAN": 172.0, "PBEsol": 161.6, "HSE06": 189.2}, {"member": "n = 3 (Hf13Zr13Gd6O61)", "note": "No value, as the reversed state relaxed to a structure nearer to the tetragonal phase."}], "agreement": {"margin": 2.0, "all methods": {"on_each_member's_sign": {"agree": 3, "disagree": 0}, "on_each_pair's_order": {"agree": 3, "disagree": 0}}, "r²SCAN against r²SCAN+rVV10": {"on_each_member's_sign": {"agree": 3, "disagree": 0}, "on_each_pair's_order": {"agree": 3, "disagree": 0}, "mean_difference": 11.1, "mean_absolute_difference_as_percent_of_the_mean_size": 7.3, "mean_absolute_difference_in_changes_between_members_as_percent_of_their_mean_size": 24.9}, "PBEsol against r²SCAN+rVV10": {"on_each_member's_sign": {"agree": 3, "disagree": 0}, "on_each_pair's_order": {"agree": 3, "disagree": 0}, "mean_difference": 1.43, "mean_absolute_difference_as_percent_of_the_mean_size": 1.9, "mean_absolute_difference_in_changes_between_members_as_percent_of_their_mean_size": 29.6}, "HSE06 against r²SCAN+rVV10": {"on_each_member's_sign": {"agree": 3, "disagree": 0}, "on_each_pair's_order": {"agree": 3, "disagree": 0}, "mean_difference": 29.5, "mean_absolute_difference_as_percent_of_the_mean_size": 19.5, "mean_absolute_difference_in_changes_between_members_as_percent_of_their_mean_size": 36.6}, "LDA against r²SCAN+rVV10": {"on_each_member's_sign": {"agree": 2, "disagree": 0}, "on_each_pair's_order": {"agree": 1, "disagree": 0}, "mean_difference": -0.1, "mean_absolute_difference_as_percent_of_the_mean_size": 0.1, "mean_absolute_difference_in_changes_between_members_as_percent_of_their_mean_size": 6.9}}}, {"quantity": "the barrier on the lowest free path found, in meV per formula unit", "methods_and_checks": ["DFT, from structures that the learned potential PET-MAD proposed. Each semilocal functional has its own relaxations, and any other method is a single point on those of r²SCAN+rVV10. A barrier is its top over the starting state, so it leaves out the larger climb from any lower structure on the way. On a free path the rows of atoms needn't reverse in step, so its barrier depends on the cell's size. The main method is r²SCAN+rVV10. The other methods have only the saddle that is highest in the main one. Barriers have no measured values. The nearest checks against measurements follow, for r²SCAN+rVV10. The steepest slope of a uniform reversal's energy against its polarisation, on the route where it's least, against the coercive fields along c of (111) HfO2 films with Ce, Y or Zr: 7.7 times as large on 5 values (mark 50%). This missed our marks. Films switch by nuclei and moving walls."], "members": [{"member": "n = 0 (Hf16Zr16O64)", "r²SCAN+rVV10": 56.8, "r²SCAN": 61.4, "PBEsol": 56.3, "LDA": 55.9}, {"member": "n = 1 (Hf15Zr15Gd2O63)", "r²SCAN+rVV10": 42.0, "r²SCAN": 41.5, "PBEsol": 39.6, "LDA": 36.2, "HSE06": 39.5}, {"member": "n = 2 (Hf14Zr14Gd4O62)", "note": "Not every route had a reversed state to search towards.", "r²SCAN+rVV10": 63.1, "r²SCAN": 65.4, "PBEsol": 62.2, "LDA": 63.8, "HSE06": 70.1}, {"member": "n = 3 (Hf13Zr13Gd6O61)", "note": "No value, for a reason that its own record gives."}]}, {"quantity": "the polarisation that reverses by the tetragonal structure, in μC/cm²", "methods_and_checks": ["DFT, from structures that the learned potential PET-MAD proposed. Each semilocal functional has its own relaxations, and any other method is a single point on those of r²SCAN+rVV10. The nearest checks against measurements follow, for r²SCAN+rVV10. The polarisation by the tetragonal route, against spontaneous ones inferred from Y-doped HfO2 films: 12% off on 3 values (mark 20%). This met our marks. That polarisation, against √3 times the remanent one of (111) HfO2 films with Ce, Y or Zr: 2.1 times as large on 5 values (mark 20%); the changes are 46% off; 2 of 2 go the right way. This missed our marks. A remanent value counts only the part of a film that is polar and switches."], "members": [{"member": "n = 0 (Hf16Zr16O64)", "r²SCAN+rVV10": 53.8, "r²SCAN": 52.0, "PBEsol": 54.5, "LDA": 56.7}, {"member": "n = 1 (Hf15Zr15Gd2O63)", "r²SCAN+rVV10": 48.7, "r²SCAN": 46.9, "PBEsol": 49.2, "LDA": 51.0}, {"member": "n = 2 (Hf14Zr14Gd4O62)", "note": "No value, as the reversed state relaxed to a structure nearer to the tetragonal phase."}, {"member": "n = 3 (Hf13Zr13Gd6O61)", "note": "No value, as the reversed state relaxed to a structure nearer to the tetragonal phase."}], "agreement": {"margin": 0.3, "all methods": {"on_each_member's_sign": {"agree": 2, "disagree": 0}, "on_each_pair's_order": {"agree": 1, "disagree": 0}}, "r²SCAN against r²SCAN+rVV10": {"on_each_member's_sign": {"agree": 2, "disagree": 0}, "on_each_pair's_order": {"agree": 1, "disagree": 0}, "mean_difference": -1.8, "mean_absolute_difference_as_percent_of_the_mean_size": 3.5, "mean_absolute_difference_in_changes_between_members_as_percent_of_their_mean_size": 0.0}, "PBEsol against r²SCAN+rVV10": {"on_each_member's_sign": {"agree": 2, "disagree": 0}, "on_each_pair's_order": {"agree": 1, "disagree": 0}, "mean_difference": 0.6, "mean_absolute_difference_as_percent_of_the_mean_size": 1.2, "mean_absolute_difference_in_changes_between_members_as_percent_of_their_mean_size": 3.9}, "LDA against r²SCAN+rVV10": {"on_each_member's_sign": {"agree": 2, "disagree": 0}, "on_each_pair's_order": {"agree": 1, "disagree": 0}, "mean_difference": 2.6, "mean_absolute_difference_as_percent_of_the_mean_size": 5.1, "mean_absolute_difference_in_changes_between_members_as_percent_of_their_mean_size": 11.8}}}, {"quantity": "the polarisation that reverses across the cation planes, in μC/cm²", "methods_and_checks": ["DFT, from structures that the learned potential PET-MAD proposed. Each semilocal functional has its own relaxations, and any other method is a single point on those of r²SCAN+rVV10. The nearest checks against measurements follow, for r²SCAN+rVV10. The polarisation by the tetragonal route, against spontaneous ones inferred from Y-doped HfO2 films: 12% off on 3 values (mark 20%). This met our marks. That polarisation, against √3 times the remanent one of (111) HfO2 films with Ce, Y or Zr: 2.1 times as large on 5 values (mark 20%); the changes are 46% off; 2 of 2 go the right way. This missed our marks. A remanent value counts only the part of a film that is polar and switches."], "members": [{"member": "n = 0 (Hf16Zr16O64)", "r²SCAN+rVV10": 67.3, "r²SCAN": 68.5, "PBEsol": 67.0, "LDA": 66.7}, {"member": "n = 1 (Hf15Zr15Gd2O63)", "r²SCAN+rVV10": 66.0, "r²SCAN": 67.4, "PBEsol": 66.1, "LDA": 66.1}, {"member": "n = 2 (Hf14Zr14Gd4O62)", "note": "Its own record lists a doubt. In LDA, the reversed state of the route across the cation planes relaxed to a structure nearer to the tetragonal phase.", "r²SCAN+rVV10": 69.7, "r²SCAN": 70.1, "PBEsol": 69.9}, {"member": "n = 3 (Hf13Zr13Gd6O61)", "note": "No value, as the reversed state relaxed to a structure nearer to the tetragonal phase."}], "agreement": {"margin": 0.3, "all methods": {"on_each_member's_sign": {"agree": 3, "disagree": 0}, "on_each_pair's_order": {"agree": 3, "disagree": 0}}, "r²SCAN against r²SCAN+rVV10": {"on_each_member's_sign": {"agree": 3, "disagree": 0}, "on_each_pair's_order": {"agree": 3, "disagree": 0}, "mean_difference": 1.0, "mean_absolute_difference_as_percent_of_the_mean_size": 1.5, "mean_absolute_difference_in_changes_between_members_as_percent_of_their_mean_size": 27.0}, "PBEsol against r²SCAN+rVV10": {"on_each_member's_sign": {"agree": 3, "disagree": 0}, "on_each_pair's_order": {"agree": 3, "disagree": 0}, "mean_difference": 0.0, "mean_absolute_difference_as_percent_of_the_mean_size": 0.3, "mean_absolute_difference_in_changes_between_members_as_percent_of_their_mean_size": 13.5}, "LDA against r²SCAN+rVV10": {"on_each_member's_sign": {"agree": 2, "disagree": 0}, "on_each_pair's_order": {"agree": 1, "disagree": 0}, "mean_difference": -0.25, "mean_absolute_difference_as_percent_of_the_mean_size": 0.5, "mean_absolute_difference_in_changes_between_members_as_percent_of_their_mean_size": 53.8}}}]}